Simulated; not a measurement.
{"formula": "Sb4Se3S3", "space_group": "P2_1/m", "property": "Seebeck coefficient against doping and temperature", "of": {"carriers": "electrons"}, "method": {"name": "Boltzmann equation at a constant relaxation time, on HSE06's bands with spin–orbit coupling, as our own script fitted them to its levels and r²SCAN's", "program": "The DFT code and BoltzTraP2 26.3.1", "known_error": "In our only tests with gaps over 1 eV in r²SCAN, on three oxides and TiCoSb, whose gaps reach 2.2 eV, it fell short of all 14 measured coefficients, typically by a third. Our checks add no k-points between the lines that a note describes, so a value can occasionally be off by several times what they show, above all where many bands cross near an edge, as in a supercell."}, "notes": ["Each mass is that of one parabolic band with as many electrons and the same conductivity or Seebeck coefficient.", "The values without an axis are for grains of all orientations side by side. In so low a symmetry the axes are the conductivity's principal ones, which are found anew at each doping and temperature.", "While one sign of carrier conducts, the coefficient depends on how the relaxation time changes with energy, and not on its length. The second set of values has scattering in proportion to the density of states, which in doped crystals missed measurements by more, nearly always falling short, and sometimes had the wrong sign.", "The highest power factor is sought among the dopings of 10¹⁷ to 10²¹ per cm³ that give the coefficient the carriers' own sign, and leave the Fermi level within 0.5 eV of the gap.", "Doping only moves the Fermi level in the static crystal's bands, which is crude at 10²¹ per cm³. Phonon drag and polarons are left out, and whether the crystal can be so doped or so heated isn't calculated.", "The remaining notes are on the crystal's structure and ground state.", "Without spin–orbit coupling, a narrow gap in r²SCAN+rVV10 of a compound of Sb, Te, Hg or Tl can be too wide as well as too narrow."], "values": {"net_doping_per_cm3": [1e+18, 1e+19, 1e+20, 1e+21], "seebeck_coefficient_microvolt_per_K": {"300 K": [-487, -290, -103, -24], "600 K": [-558, -360, -169, -46], "900 K": [-606, -408, -215, -69]}, "seebeck_coefficient_with_scattering_by_density_of_states_microvolt_per_K": {"300 K": [-466, -270, -91, 16], "600 K": [-529, -330, -134, 9], "900 K": [-563, -365, -167, -3]}, "seebeck_coefficient_by_axis_microvolt_per_K": {"best conducting": {"300 K": [-486, -289, -102, -20], "600 K": [-558, -360, -169, -38], "900 K": [-605, -407, -214, -56]}, "second": {"300 K": [-506, -309, -114, -45], "600 K": [-566, -368, -170, -84], "900 K": [-615, -417, -224, -114]}, "third": {"300 K": [-462, -265, -88, -31], "600 K": [-541, -344, -158, -69], "900 K": [-601, -404, -216, -122]}}, "conductivity_over_relaxation_time_1e18_per_ohm_m_s": {"300 K": [0.062, 0.62, 5.9, 37], "600 K": [0.057, 0.57, 5.4, 35], "900 K": [0.051, 0.51, 4.9, 33]}, "conductivity_over_relaxation_time_by_axis_1e18_per_ohm_m_s": {"best conducting": {"300 K": [0.15, 1.5, 14, 93], "600 K": [0.14, 1.4, 13, 86], "900 K": [0.13, 1.2, 12, 77]}, "second": {"300 K": [0.021, 0.22, 2.4, 14], "600 K": [0.022, 0.22, 2.2, 15], "900 K": [0.021, 0.21, 2.0, 15]}, "third": {"300 K": [0.012, 0.12, 0.91, 4.7], "600 K": [0.0094, 0.093, 0.83, 4.9], "900 K": [0.008, 0.079, 0.74, 5.2]}}, "undoped_seebeck_coefficient_microvolt_per_K": {"900 K": -539}, "undoped_seebeck_coefficient_with_scattering_by_density_of_states_microvolt_per_K": {"900 K": -786}, "undoped_seebeck_coefficient_by_axis_microvolt_per_K": {"best conducting": {"900 K": -670}, "second": {"900 K": -158}, "third": {"900 K": -110}}, "undoped_conductivity_over_relaxation_time_1e18_per_ohm_m_s": {"900 K": 0.0012}, "undoped_conductivity_over_relaxation_time_by_axis_1e18_per_ohm_m_s": {"best conducting": {"900 K": 0.0028}, "second": {"900 K": 0.00065}, "third": {"900 K": 0.00026}}, "undoped_carriers_of_each_sign_per_cm3": {"900 K": 1.9e+16}, "fermi_level_above_the_conduction_band_bottom_eV": {"300 K": [-0.09, -0.02, 0.07, 0.36], "600 K": [-0.22, -0.1, 0.04, 0.34], "900 K": [-0.38, -0.2, 0.0, 0.32]}, "conductivity_mass_in_electron_masses": {"300 K": [0.45, 0.45, 0.48, 0.76], "600 K": [0.49, 0.49, 0.52, 0.8], "900 K": [0.55, 0.55, 0.58, 0.87]}, "seebeck_mass_in_electron_masses": {"300 K": [0.95, 0.94, 0.81, 0.79], "600 K": [0.83, 0.82, 0.78, 0.77], "900 K": [0.8, 0.8, 0.79, 0.78]}, "highest_power_factor_over_relaxation_time_1e10_W_per_m_K2_s": {"300 K": 7.4, "600 K": 16, "900 K": 24}, "doping_at_that_power_factor_per_cm3": {"300 K": 4e+19, "600 K": 1e+20, "900 K": 2e+20}, "seebeck_coefficient_at_that_power_factor_microvolt_per_K": {"300 K": -166, "600 K": -160, "900 K": -160}, "gap_of_these_bands_eV": 1.47}, "structure": {"cell": {"a": 11.366, "b": 3.913, "c": 11.876, "beta": 91}, "sites": [["Sb", "2e", 0.0246, 0.25, 0.3555], ["Sb", "2e", 0.4655, 0.25, 0.858], ["Sb", "2e", 0.6762, 0.25, 0.5312], ["Sb", "2e", 0.8296, 0.25, 0.0269], ["Se", "2e", 0.443, 0.25, 0.3698], ["Se", "2e", 0.697, 0.25, 0.2094], ["Se", "2e", 0.817, 0.25, 0.7128], ["S", "2e", 0.0586, 0.25, 0.8836], ["S", "2e", 0.1237, 0.25, 0.5415], ["S", "2e", 0.3784, 0.25, 0.0462]], "relaxed_in": "r²SCAN+rVV10", "starting_structure": "an ordered model of a disordered alloy, made by putting other elements into a structure from the Materials Project or the Crystallography Open Database and relaxing it with the learned potential PET-OMat"}, "ground_state": {"method": "r²SCAN+rVV10", "program": "dft", "energy_above_hull_meV_per_atom": 1, "magnetic_order": "none"}, "notes_on_the_results": {"notes": ["The bands are r²SCAN's, corrected by a fit to HSE06's own levels at 34 k-points. Near the edges the fit misses a point that is left out of it by about 4 meV, on average.", "The bands have a gap of 1.47 eV, against a gap of 1.15 eV in r²SCAN with spin–orbit coupling.", "Within 0.3 eV of their bottom, the conduction bands have minima at the zone-boundary point k = (0.5, 0, 0) (one valley), at the zone-boundary point k = (0.5, 0, 0) (one valley, 0.16 eV higher) and at Γ (one valley, 0.28 eV higher). Here k is in the reciprocal axes of the conventional cell. Valleys with a barrier of under 15 meV between them count as one. Where two bands cross, the interpolation can make the crossing look like a valley.", "The sums count the calculated bands' states within 1.2 eV of the band edges, with BoltzTraP2's limit on the Fermi function's argument (fd._FD_XMAX) set to 60. For the second set, our script finds the mean squared velocity at each energy in bins of 0.005 meV, on up to eight randomly shifted k-meshes.", "BoltzTraP2 interpolated the bands from 905 k-points that symmetry leaves distinct, and misses further points near the edges by about 1 meV. The crystal's lattice planes lie up to 11.9 Å apart, so each k-point near a band edge was put on a line of 16 across the zone, at right angles to those planes. As a check, the sums were repeated with lines of half as many, and with a Fourier series that is smoother from one line to the next, each time with other random shifts. That changes the given tables of Seebeck coefficients and conductivities by 2% or less, with a coefficient's size taken as at least 86 μV/K and at most 500.", "The undoped values hang on the gap, and the coefficient above all on the assumption that electrons and holes have the same relaxation time. At 900 K they hold only for a perfect crystal, since a real one's defects can outnumber so few carriers. At 300 and 600 K so few carriers cross the gap that they aren't given."]}, "run_times": {"this_property": ["r²SCAN single point (20 atoms, 20 k-points): 14 s on 4 vCPUs (AMD EPYC).", "r²SCAN single point (20 atoms, 84 k-points): 10 s on 16 vCPUs (AMD EPYC).", "r²SCAN single point with band energies, 3 runs (20 atoms, 20 k-points): from 10 s (bands at 24 k-points) to 18 s (bands at 66 k-points) on 16 vCPUs (AMD EPYC), summing to 39 s.", "r²SCAN+SOC single point with band energies, 19 runs (20 atoms, 20 k-points): from 18 s (bands at 4 k-points) to 6.6 min (bands at 60 k-points) on 16 vCPUs, summing to 29 min.", "Gaussian-process model of a hybrid's correction to the bands, 3 runs: 2 s each on 4 vCPUs (AMD EPYC), summing to 6 s.", "HSE06+SOC single point with band energies, 4 runs (20 atoms, 6 k-points, light settings): from 2.6 min (bands at 6 k-points) to 3.2 min (bands at 9 k-points) on 32 vCPUs (AMD EPYC), summing to 11 min.", "BoltzTraP2, band interpolation and Boltzmann transport, 3 runs (20 atoms, 16 bands): from 9 s (461 irreducible k-points) to 15 s (905 irreducible k-points) on 4 vCPUs (AMD EPYC), summing to 34 s.", "BoltzTraP2, band interpolation and search for valleys (20 atoms, 16 bands, 252 irreducible k-points): 3 s on 4 vCPUs (AMD EPYC).", "Together these used 14 vCPU-hours."]}}